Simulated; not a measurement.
{"formula": "Sr2PdGa3Al4", "space_group": "P-4m2", "property": "Bader charges", "method": {"name": "r²SCAN, with Bader's analysis of the density", "program": "our DFT code", "known_error": "In our tests on over 100 crystals, our DFT code's and VASP's mean charges of an element differed by 0.01 e in the median, and by about 0.3 e at most, in perchlorates, where our DFT code's match a calculation with all the electrons."}, "notes": ["Sites are numbered by element in the order of the structure's list, and are given only where an element's atoms differ by 0.05 e or more.", "A Bader charge is not an oxidation state: in a salt it's usually smaller, and in an alloy it also counts how the atoms share the space.", "Our own script averages the atoms' charges, and gives any maximum of the density on a bond between two like atoms of a non-metal or metalloid to those atoms.", "Electrons between the atoms, as in an electride, count as an atom's unless the density has a maximum there."], "values": {"mean_charges_e": {"Sr": 1.35, "Pd": -1.79, "Ga": -1.67, "Al": 1.03}, "charges_of_unlike_sites_e": {"Ga1": -1.21, "Ga2": -1.9, "Al1": 0.86, "Al2": 0.85, "Al3": 1.19}, "mean_basin_volumes_Å3": {"Sr": 19.0, "Pd": 28.1, "Ga": 29.0, "Al": 13.6}}, "structure": {"cell": {"a": 4.343, "c": 10.988}, "sites": [["Sr", "2g", 0, 0.5, 0.2454], ["Pd", "1a", 0, 0, 0], ["Ga", "1b", 0.5, 0.5, 0], ["Ga", "2g", 0, 0.5, 0.6396], ["Al", "1c", 0.5, 0.5, 0.5], ["Al", "1d", 0, 0, 0.5], ["Al", "2g", 0, 0.5, 0.8781]], "relaxed_in": "r²SCAN", "starting_structure": "a calculated one from the Alexandria database"}, "ground_state": {"method": "r²SCAN", "program": "our DFT code", "energy_above_hull_meV_per_atom": 56, "magnetic_order": "none"}, "run_times": {"this_property": ["Our DFT code, r²SCAN single point with Bader charges (10 atoms, 432 k-points): 43 s on 4 vCPUs (AMD EPYC)."]}}